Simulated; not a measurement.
{"formula": "CsSb2F7", "space_group": "C2/c", "property": "Seebeck coefficient against doping and temperature", "of": {"carriers": "holes"}, "method": {"name": "Boltzmann equation at a constant relaxation time, on HSE06's bands with spin–orbit coupling, as our own script fitted them to its levels and r²SCAN's", "program": "The DFT code and BoltzTraP2 26.3.1", "known_error": "In our only tests with gaps over 1 eV in r²SCAN, on three oxides and TiCoSb, whose gaps reach 2.2 eV, it fell short of all 14 measured coefficients, typically by a third. Our checks add no k-points between the lines that a note describes, so a value can occasionally be off by several times what they show, above all where many bands cross near an edge, as in a supercell."}, "notes": ["Each mass is that of one parabolic band with as many holes and the same conductivity or Seebeck coefficient.", "The values without an axis are for grains of all orientations side by side. In so low a symmetry the axes are the conductivity's principal ones, which are found anew at each doping and temperature.", "While one sign of carrier conducts, the coefficient depends on how the relaxation time changes with energy, and not on its length. The second set of values has scattering in proportion to the density of states, which in doped crystals missed measurements by more, nearly always falling short, and sometimes had the wrong sign.", "The highest power factor is sought among the dopings of 10¹⁷ to 10²¹ per cm³ that give the coefficient the carriers' own sign, and leave the Fermi level within 0.5 eV of the gap.", "Doping only moves the Fermi level in the static crystal's bands, which is crude at 10²¹ per cm³. Phonon drag and polarons are left out, and whether the crystal can be so doped or so heated isn't calculated.", "The remaining notes are on the crystal's structure and ground state.", "The gap of a halide in r²SCAN is typically 25 to 35% too narrow, by our tests."], "values": {"net_doping_per_cm3": [1e+18, 1e+19, 1e+20, 1e+21], "seebeck_coefficient_microvolt_per_K": {"300 K": [618, 420, 227, 62], "600 K": [689, 490, 293, 102], "900 K": [725, 526, 328, 133]}, "seebeck_coefficient_with_scattering_by_density_of_states_microvolt_per_K": {"300 K": [577, 380, 193, 50], "600 K": [660, 462, 266, 80], "900 K": [697, 499, 301, 105]}, "seebeck_coefficient_by_axis_microvolt_per_K": {"best conducting": {"300 K": [627, 429, 235, 68], "600 K": [700, 501, 304, 115], "900 K": [736, 538, 340, 144]}, "second": {"300 K": [623, 425, 231, 59], "600 K": [685, 486, 288, 89], "900 K": [715, 516, 318, 118]}, "third": {"300 K": [562, 364, 168, 13], "600 K": [628, 430, 232, 55], "900 K": [682, 484, 288, 119]}}, "conductivity_over_relaxation_time_1e18_per_ohm_m_s": {"300 K": [0.0097, 0.096, 0.94, 8.0], "600 K": [0.0084, 0.084, 0.82, 7.1], "900 K": [0.0071, 0.071, 0.7, 6.0]}, "conductivity_over_relaxation_time_by_axis_1e18_per_ohm_m_s": {"best conducting": {"300 K": [0.014, 0.14, 1.4, 13], "600 K": [0.013, 0.13, 1.3, 12], "900 K": [0.012, 0.12, 1.1, 10]}, "second": {"300 K": [0.012, 0.12, 1.2, 10], "600 K": [0.01, 0.1, 1.0, 8.6], "900 K": [0.0085, 0.085, 0.83, 6.9]}, "third": {"300 K": [0.0032, 0.031, 0.27, 0.92], "600 K": [0.0017, 0.017, 0.15, 0.78], "900 K": [0.0011, 0.011, 0.1, 0.68]}}, "fermi_level_below_the_valence_band_top_eV": {"300 K": [-0.12, -0.06, 0.0, 0.12], "600 K": [-0.3, -0.18, -0.06, 0.11], "900 K": [-0.5, -0.32, -0.14, 0.08]}, "conductivity_mass_in_electron_masses": {"300 K": [2.9, 2.9, 3.0, 3.5], "600 K": [3.4, 3.4, 3.4, 4.0], "900 K": [4.0, 4.0, 4.1, 4.7]}, "seebeck_mass_in_electron_masses": {"300 K": [2.6, 2.6, 2.6, 2.1], "600 K": [2.3, 2.3, 2.2, 1.8], "900 K": [2.0, 2.0, 2.0, 1.7]}, "highest_power_factor_over_relaxation_time_1e10_W_per_m_K2_s": {"300 K": 5.5, "600 K": 9.8, "900 K": 12}, "doping_at_that_power_factor_per_cm3": {"300 K": 2e+20, "600 K": 4e+20, "900 K": 5e+20}, "seebeck_coefficient_at_that_power_factor_microvolt_per_K": {"300 K": 160, "600 K": 177, "900 K": 184}, "gap_of_these_bands_eV": 5.62}, "structure": {"cell": {"a": 19.306, "b": 6.877, "c": 5.516, "beta": 90.44}, "sites": [["Cs", "4c", 0.25, 0.25, 0], ["Sb", "8f", 0.0814, 0.2324, 0.5332], ["F", "4e", 0, 0.9203, 0.25], ["F", "8f", 0.0814, 0.3799, 0.8369], ["F", "8f", 0.1316, 0.0198, 0.6961], ["F", "8f", 0.1777, 0.3317, 0.4955]], "relaxed_in": "r²SCAN", "starting_structure": "a measured one from the Crystallography Open Database"}, "ground_state": {"method": "r²SCAN", "program": "dft", "energy_above_hull_meV_per_atom": 0, "magnetic_order": "none"}, "notes_on_the_results": {"notes": ["The bands are r²SCAN's, corrected by a fit to HSE06's own levels at 36 k-points. Near the edges the fit misses a point that is left out of it by about 1 meV, on average.", "The bands have a gap of 5.62 eV, against a gap of 4.81 eV in r²SCAN with spin–orbit coupling.", "Within 0.3 eV of their top, the valence bands have maxima at the zone-boundary point k = (1, 0, 0) (one valley). Here k is in the reciprocal axes of the conventional cell. Valleys with a barrier of under 15 meV between them count as one. Where two bands cross, the interpolation can make the crossing look like a valley.", "The sums count the calculated bands' states within 1.2 eV of the band edges, with BoltzTraP2's limit on the Fermi function's argument (fd._FD_XMAX) set to 60. For the second set, our script finds the mean squared velocity at each energy in bins of 0.005 meV, on up to eight randomly shifted k-meshes.", "BoltzTraP2 interpolated the bands from 466 k-points that symmetry leaves distinct, and misses further points near the edges by about 1 meV. The crystal's lattice planes lie up to 9.7 Å apart, so each k-point near a band edge was put on a line of 16 across the zone, at right angles to those planes. As a check, the sums were repeated with lines of half as many, and with a Fourier series that is smoother from one line to the next, each time with other random shifts. That changes the given tables of Seebeck coefficients and conductivities by 1% or less, with a coefficient's size taken as at least 86 μV/K and at most 500."]}, "run_times": {"this_property": ["r²SCAN+SOC single point with band energies, 3 runs (20 atoms, 24 k-points): from 18 s (bands at 6 k-points) to 44 s (bands at 77 k-points) on 16 vCPUs (AMD EPYC), summing to 94 s.", "Gaussian-process model of a hybrid's correction to the bands, 3 runs: 1 s each on 4 vCPUs (AMD EPYC), summing to 3 s.", "HSE06+SOC single point with band energies, 4 runs (20 atoms, 15 k-points, light settings): from 71 s (bands at 6 k-points) to 1.9 min (bands at 9 k-points) on 32 vCPUs (Intel Xeon), summing to 6.6 min.", "r²SCAN+SOC single point with band energies, 5 runs (20 atoms, 24 k-points, bands at 76 k-points): 42 s to 1.9 min each on 16 vCPUs (Intel Xeon), summing to 7.1 min.", "BoltzTraP2, band interpolation and Boltzmann transport, 3 runs (20 atoms, 8 bands): from 9 s (238 irreducible k-points) to 12 s (466 irreducible k-points) on 4 vCPUs (AMD EPYC), summing to 32 s.", "BoltzTraP2, band interpolation and search for valleys (20 atoms, 8 bands, 92 irreducible k-points): 2 s on 4 vCPUs (AMD EPYC).", "Together these used 5.9 vCPU-hours."]}}